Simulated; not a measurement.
{"formula": "Hf3TiAs4", "space_group": "P3m1", "property": "optical response and colour of a metal", "method": {"name": "r²SCAN", "program": "dft", "known_error": "In our tests on 21 metals, its reflectance near 633 nm missed the measured one by 4 percentage points in the median, but by 19 to 28 in copper, TiN and AuAl₂, and in an earlier test by 38 in VN."}, "notes": ["The spectrum is that of independent particles, without local fields or spin–orbit coupling. The free electrons' damping isn't calculated, but taken as 0.1 eV. The transitions between bands are smeared by 0.1 eV, and their lifetimes, which would smooth peaks and dips, are left out.", "A reflectance is a flat surface's at normal incidence, and the colour is that of its mirror reflection in daylight. They and ε are means over polarisations. The film is free-standing and has that mean ε, and the sunlight is AM1.5G. The sphere is far smaller than the wavelength, and a value for a range is a mean over photon energy. The dip is the lowest clear local minimum from 390 to 750 nm, and its place is only rough.", "The lowest plasmon is taken as the first energy at which ε₁ rises through zero with an ε₂ under 2, or under 5 if that zero is sharp. The strongest peak of energy loss can lie far higher. Over 8 eV ε₁ often grazes zero, so the plasmon can be many eV wide, and another zero could have counted. Its energy hasn't been tested against measurement."], "structure": {"cell": {"a": 3.76, "c": 12.523}, "sites": [["Hf", "1a", 0, 0, 0], ["Hf", "1a", 0, 0, 0.2704], ["Hf", "1b", "1/3", "2/3", 0.5125], ["Ti", "1b", "1/3", "2/3", 0.773], ["As", "1a", 0, 0, 0.6465], ["As", "1b", "1/3", "2/3", 0.1354], ["As", "1c", "2/3", "1/3", 0.3912], ["As", "1c", "2/3", "1/3", 0.879]], "relaxed_in": "r²SCAN", "starting_structure": "a calculated one from the Open Quantum Materials Database"}, "values": {"unscreened_plasma_energy_of_free_electrons_eV": 2.77, "least_unscreened_plasma_energy_over_polarisations_eV": 2.01, "polarisation_of_plasmon_and_onset": "across c", "lowest_plasmon_eV": 19.24, "interband_onset_eV": null, "reflectance_percent": {"450 nm": 39, "550 nm": 46, "633 nm": 52, "650 nm": 53}, "permittivity_at_633_nm": {"ε1": -2.1, "ε2": 17}, "dip_in_reflectance": {"wavelength_nm": 430, "reflectance_percent": 39}, "interband_ε2": {"0.5 eV": 53, "0.75 eV": 43, "1 eV": 36, "1.25 eV": 32, "1.5 eV": 25, "2 eV": 16, "3 eV": 11, "5 eV": 9.5}, "plasmonic_quality_−ε1/ε2_at_633_nm": 0.12, "colour_CIELAB": {"L*": 74, "a*": 2, "b*": 8, "C*": 9}, "sunlight_absorbed_by_an_opaque_piece_percent": 46, "daylight_through_a_10_nm_film_percent": 33, "width_of_hyperbolic_range_eV": 0.0, "absorption_of_a_small_sphere_in_water_um2_per_um3": {"400 to 700 nm": 17, "700 to 1350 nm": 5.6}, "mean_interband_ε2_from_800_to_2500_nm": 37}, "ground_state": {"method": "r²SCAN", "program": "dft", "energy_above_hull_meV_per_atom": 1, "magnetic_order": "none"}, "notes_on_the_results": {"notes": ["The free electrons' plasma energy is 2.77 eV (3.1 across c and 2.0 along c). The plasmon is given for light polarised across c, where the crystal conducts best. That polarisation's ε₁ first rises through zero at 1.65 eV, but with an ε₂ of 17 that is too damped to count as a plasmon. The lowest zero that is sharp, or has little loss, is the plasmon at 19.24 eV.", "For light polarised across c, the ε₂ of the transitions between bands is already over 1 at 0.3 eV, the lowest energy that is looked at, so no onset is given. A clear window, in which it stays under 1 just above the plasmon, is looked for only where the plasmon lies under 5 eV.", "At 633 nm, by axis, ε is 0.15 + 14i across c and −6.6 + 22i along c. Depending on the polarisation, it reflects 48% across c and 61% along c, a contrast of 14 points by the unrounded values.", "The absorption of a small sphere of it in water has no strong, clear peak between 0.5 and 5 eV, but rises to 47 μm² per μm³ by 5 eV. The sphere's plasmon needs ε₁ near −3.5 and a small ε₂.", "From 0.3 eV, the lowest energy that is looked at, to 1.39 eV, ε₁ is negative for one polarisation and positive for another, and that is the widest of several such stretches. But to count as hyperbolic it has to be larger in size than ε₂ in both, and no such range is 0.05 eV wide. Within that stretch it comes nearest at 0.42 eV, where ε is −22 + 67i across c and 20 + 63i along c."]}, "run_times": {"this_property": ["r²SCAN single point with independent-particle optics (8 atoms, 576 k-points, 143 bands, k·p interpolation between the k-points): 2.1 min on 4 vCPUs (AMD EPYC)."]}}